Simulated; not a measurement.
{"formula": "Gd3CuO6", "space_group": "P-1", "property": "shifts of the vibrations at Γ with pressure", "method": {"name": "harmonic modes at Γ, from force constants by displacements in r²SCAN, in cells with 2% less and more volume, with the shape and atoms relaxed, in the same magnetic order", "program": "The DFT code, with our own scripts for the modes and their slopes", "known_error": "We haven't tested a magnet's slopes against measurement, but in 14 insulators without moments, half of 62 measured slopes, all under 10 cm⁻¹ per GPa, were met within 0.4."}, "notes": ["A Grüneisen parameter is −d ln ν/d ln V, and a slope is that times the frequency over the bulk modulus, both at zero pressure and 0 K.", "In our tests, two codes' Grüneisen parameters differed by up to 0.15 for lines above 170 cm⁻¹, and mostly by up to 0.4 for those from 90 to 150, and none under 90 was compared. For a line near 90 cm⁻¹ that pressure softens fast, they were −5.9 and −4.4.", "Polar modes are taken at their transverse frequencies.", "The cell's angles change too, so the axes' changes needn't add up to the volume's.", "Wavevectors q are in the reciprocal axes of the conventional cell.", "The remaining notes are on the crystal's structure and ground state.", "r²SCAN can choose the wrong magnetic order, or give one to a crystal that really has none."], "caution": "Some of these results are doubtful; see the notes after them.", "values": {"highest_mode_slope_cm-1_per_GPa": 6.9, "highest_mode_gruneisen_parameter": 1.43, "least_gruneisen_parameter_of_modes_from_50_cm-1": null, "modes": [{"frequency_cm-1": 73, "symmetry": "Au", "allowed_in": "infrared", "gruneisen_parameter": null, "slope_cm-1_per_GPa": null, "kinetic_energy_and_motion": "Gd 78%, O 15%"}, {"frequency_cm-1": 108, "symmetry": "Ag", "allowed_in": "Raman", "gruneisen_parameter": 1.5, "slope_cm-1_per_GPa": 1.3, "kinetic_energy_and_motion": "Gd 96%"}, {"frequency_cm-1": 112, "symmetry": "Ag", "allowed_in": "Raman", "gruneisen_parameter": -0.5, "slope_cm-1_per_GPa": -0.4, "kinetic_energy_and_motion": "Gd 87%"}, {"frequency_cm-1": 116, "symmetry": "Au", "allowed_in": "infrared", "gruneisen_parameter": 1.4, "slope_cm-1_per_GPa": 1.2, "kinetic_energy_and_motion": "Gd 94%"}, {"frequency_cm-1": 153, "symmetry": "Au", "allowed_in": "infrared", "gruneisen_parameter": 1.1, "slope_cm-1_per_GPa": 1.3, "kinetic_energy_and_motion": "Gd 66%, O 17%, Cu 17%"}, {"frequency_cm-1": 166, "symmetry": "Au", "allowed_in": "infrared", "gruneisen_parameter": 1.4, "slope_cm-1_per_GPa": 1.8, "kinetic_energy_and_motion": "Cu 68%, Gd 21%; shifts CuO₄ groups"}, {"frequency_cm-1": 188, "symmetry": "Au", "allowed_in": "infrared", "gruneisen_parameter": 1.15, "slope_cm-1_per_GPa": 1.7, "kinetic_energy_and_motion": "Cu 46%, O 28%, Gd 26%; shifts CuO₄ groups"}, {"frequency_cm-1": 195, "symmetry": "Ag", "allowed_in": "Raman", "gruneisen_parameter": 1.43, "slope_cm-1_per_GPa": 2.1, "kinetic_energy_and_motion": "Gd 96%"}, {"frequency_cm-1": 217, "symmetry": "Au", "allowed_in": "infrared", "gruneisen_parameter": 1.2, "slope_cm-1_per_GPa": 2.0, "kinetic_energy_and_motion": "Gd 66%, O 21%"}, {"frequency_cm-1": 231, "symmetry": "Ag", "allowed_in": "Raman", "gruneisen_parameter": -0.31, "slope_cm-1_per_GPa": -0.6, "kinetic_energy_and_motion": "O 87%; turns CuO₄ groups"}, {"frequency_cm-1": 275, "symmetry": "Ag", "allowed_in": "Raman", "gruneisen_parameter": 1.0, "slope_cm-1_per_GPa": 2.1, "kinetic_energy_and_motion": "O 98%; turns CuO₄ groups"}, {"frequency_cm-1": 315, "symmetry": "Au", "allowed_in": "infrared", "gruneisen_parameter": 1.27, "slope_cm-1_per_GPa": 3.1, "kinetic_energy_and_motion": "O 81%; stretches Gd–O"}, {"frequency_cm-1": 318, "symmetry": "Au", "allowed_in": "infrared", "gruneisen_parameter": 1.93, "slope_cm-1_per_GPa": 4.7, "kinetic_energy_and_motion": "O 87%; stretches Gd–O"}, {"frequency_cm-1": 343, "symmetry": "Au", "allowed_in": "infrared", "gruneisen_parameter": 1.34, "slope_cm-1_per_GPa": 3.5, "kinetic_energy_and_motion": "O 88%; bends CuO₄ groups"}, {"frequency_cm-1": 345, "symmetry": "Ag", "allowed_in": "Raman", "gruneisen_parameter": 1.89, "slope_cm-1_per_GPa": 5.0, "kinetic_energy_and_motion": "O 96%; turns CuO₄ groups"}, {"frequency_cm-1": 366, "symmetry": "Au", "allowed_in": "infrared", "gruneisen_parameter": 1.37, "slope_cm-1_per_GPa": 3.9, "kinetic_energy_and_motion": "O 93%; bends CuO₄ groups"}, {"frequency_cm-1": 371, "symmetry": "Ag", "allowed_in": "Raman", "gruneisen_parameter": 1.59, "slope_cm-1_per_GPa": 4.5, "kinetic_energy_and_motion": "O 100%; stretches Gd–O"}, {"frequency_cm-1": 374, "symmetry": "Au", "allowed_in": "infrared", "gruneisen_parameter": 1.17, "slope_cm-1_per_GPa": 3.4, "kinetic_energy_and_motion": "O 84%; bends CuO₄ groups"}, {"frequency_cm-1": 404, "symmetry": "Ag", "allowed_in": "Raman", "gruneisen_parameter": 1.77, "slope_cm-1_per_GPa": 5.5, "kinetic_energy_and_motion": "O 100%; stretches Gd–O"}, {"frequency_cm-1": 434, "symmetry": "Au", "allowed_in": "infrared", "gruneisen_parameter": 0.39, "slope_cm-1_per_GPa": 1.3, "kinetic_energy_and_motion": "O 74%, Cu 25%; bends CuO₄ groups"}, {"frequency_cm-1": 452, "symmetry": "Ag", "allowed_in": "Raman", "gruneisen_parameter": 0.99, "slope_cm-1_per_GPa": 3.4, "kinetic_energy_and_motion": "O 99%; bends CuO₄ groups"}, {"frequency_cm-1": 474, "symmetry": "Au", "allowed_in": "infrared", "gruneisen_parameter": 1.54, "slope_cm-1_per_GPa": 5.6, "kinetic_energy_and_motion": "O 93%; stretches Gd–O"}, {"frequency_cm-1": 496, "symmetry": "Ag", "allowed_in": "Raman", "gruneisen_parameter": 1.27, "slope_cm-1_per_GPa": 4.8, "kinetic_energy_and_motion": "O 100%; stretches Cu–O antisymmetrically"}, {"frequency_cm-1": 548, "symmetry": "Au", "allowed_in": "infrared", "gruneisen_parameter": 1.54, "slope_cm-1_per_GPa": 6.5, "kinetic_energy_and_motion": "O 79%, Cu 21%; stretches Cu–O antisymmetrically"}, {"frequency_cm-1": 604, "symmetry": "Ag", "allowed_in": "Raman", "gruneisen_parameter": 0.86, "slope_cm-1_per_GPa": 4.0, "kinetic_energy_and_motion": "O 99%; stretches Gd–O"}, {"frequency_cm-1": 612, "symmetry": "Ag", "allowed_in": "Raman", "gruneisen_parameter": 1.23, "slope_cm-1_per_GPa": 5.8, "kinetic_energy_and_motion": "O 100%; stretches Cu–O symmetrically"}, {"frequency_cm-1": 633, "symmetry": "Au", "allowed_in": "infrared", "gruneisen_parameter": 1.43, "slope_cm-1_per_GPa": 6.9, "kinetic_energy_and_motion": "O 79%, Cu 20%; stretches Cu–O antisymmetrically"}], "bulk_modulus_GPa": 130, "percent_change_of_axes_for_1_percent_of_volume": {"a": 0.11, "b": 0.24, "c": 0.58}}, "structure": {"cell": {"a": 3.682, "b": 5.452, "c": 6.823, "alpha": 91.61, "beta": 102.54, "gamma": 91.09}, "sites": [["Gd", "1a", 0, 0, 0], ["Gd", "2i", 0.3907, 0.4716, 0.728], ["Cu", "1b", 0, 0, 0.5], ["O", "2i", 0.1238, 0.796, 0.308], ["O", "2i", 0.1424, 0.2782, 0.3778], ["O", "2i", 0.4861, 0.7436, 0.9848]], "relaxed_in": "r²SCAN", "starting_structure": "a calculated one, made by putting other elements into a structure from the Materials Project or the Crystallography Open Database and relaxing it with the learned potential PET-OMat"}, "ground_state": {"method": "r²SCAN", "program": "dft", "energy_above_hull_meV_per_atom": 14, "magnetic_order": "antiferromagnetic"}, "notes_on_the_results": {"notes": ["The line at 73 cm⁻¹ moves too unevenly on the two sides to have a single slope. Squeezing and stretching give Grüneisen parameters of 3.60 and 1.42. Any other figure for such a line is the mean of the two sides', and counts as no value.", "Its harmonic spectrum, by frozen waves, has a mode of 34i cm⁻¹ at q = (1/2, 0, 1/2), so the crystal may distort at 0 K, and all of this is for the undistorted structure.", "The remaining notes are on the crystal's structure and ground state.", "At its size, the gap in r²SCAN is typically 20 to 40% too narrow, by our tests, and can be under half the real one."]}, "run_times": {"this_property": ["r²SCAN relaxation in a fixed cell, 11 runs (20 atoms, 150 k-points, spin-polarised): from 50 s (2 steps) to 86 s (4 steps) on 16 vCPUs (AMD EPYC), summing to 13 min.", "r²SCAN finite-difference Γ-point phonons with their ground state, 3 runs (20 atoms, 96 k-points, spin-polarised): 19 to 38 min each on 16 vCPUs, summing to 84 min.", "Together these used 26 vCPU-hours."]}}